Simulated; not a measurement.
{"property": "core-level binding energies and their shifts (XPS)", "surface": "α-cristobalite SiO₂(101) with 4.9 single silanols per nm²", "species": "RuCpEt(CO)2 (dicarbonyl(cyclopentadienyl)(ethyl)ruthenium), adsorbed whole. No atom of it is within bonding distance of the surface. It accepts 1 hydrogen bond.", "structure_from": "r²SCAN+rVV10 in our DFT code relaxed it, after a search with a learned potential. It's the lowest structure found in which the adsorbate stays whole, and its reactions, which may lead lower, weren't searched for. In that functional it lies at -0.78 eV from the clean slab and the free adsorbate.", "series": ["Core levels after adsorption of compounds of Ru on α-cristobalite SiO₂(101) with 4.9 single silanols per nm², changing the ligands", "Core levels after adsorption of RuCpEt(CO)2 on hydroxylated crystalline oxides, changing the oxide", "Core levels after adsorption of RuCpEt(CO)2 on the metals, nitrides and oxides that meet in selective deposition, changing the surface"], "slab": "The slab was cut from the bulk crystal, with two sheets of tetrahedra. Its lowest layers are held at the bulk's places, and their cut bonds are capped with H. Its top was annealed with the learned potential PET-MAD-S 1.6, and r²SCAN+rVV10 then chose among several forms. Here its cell has 66 O, 32 Si, 26 H, Ru and 9 C in all, on 1.63 nm², which makes 0.61 of the added species per nm².", "definition": "A binding energy is the energy that takes one electron out of that atom's core shell, with the other electrons relaxed and the nuclei held, as in the main line of an X-ray photoelectron spectrum (XPS). It counts from the clean face's vacuum level, with the substrate's own lines held where they are on the clean face, as spectra are aligned in practice. A measured spectrum counts from the sample's Fermi level, and so lies several eV lower, so it's the distances between the lines here, the substrate's included, that compare with one. A shift is this line less the other, so that a positive one is a higher binding energy. Its initial-state part is the change in the depth of the shell's Kohn–Sham level without a hole, and its final-state part is the rest, which is negative where the hole is better screened. Satellites, multiplets and vibrations are left out.", "method": "Plane-wave PAW DFT in VASP 6.6.1, in r²SCAN, HSE06 and PBEsol, all on that one structure, with a cutoff of 450 eV, real-space projectors, Gaussian smearing of 0.05 eV, the Γ point, and the Coulomb kernel cut off across the vacuum. The PAW files are O, Si_GW, H, Ru and C. Each energy is the difference of two self-consistent total energies, with and without the hole (ΔSCF). The hole is spherical and has no spin, and the rest of the core is frozen. The runs have no spin. The electron leaves the slab. Our own classical correction turns the thin slab, with a hole in every cell, into a thick solid with one hole. It treats the hole as a charge in a layered dielectric (after Komsa and Pasquarello, Phys. Rev. Lett. 110, 095505, 2013), whose permittivity is the slab's own answer to a field in r²SCAN. With a hole the bands' fillings are held, with few or no empty bands, so VASP's warnings of too few bands and of their order are expected. The energy is minimised until a step gains under 3 meV, or for at most 16 steps (twice, if those still gain over 30), in PBEsol from the ground state's orbitals, and then in each other functional from the last one's. That aims at the state which grows out of the ground state, though where the hole pulls an empty level down, electrons can drift into it. Charges are Bader's, from critic2, and count the hole's own. They're only a rough guide to a shift, since a hole makes its atom's basin swell, and the border between two atoms of one element moves easily. So a species' gain of Bader electrons overstates what the hole draws from the slab, most of all where its atom is bonded to the surface. A bond here is a distance within about 0.4 Å of the sum of two covalent radii.", "scale": "The calculation gives only differences, so each functional is made to match one measured line of each element, which no shift depends on: Ru 3d5/2 at 280 eV from the Fermi level in ruthenium (as given by the X-Ray Data Booklet), with HSE06 made to match r²SCAN on RuCp2 gas instead; O 1s at 539.9 eV in H2O gas (as given by Ozaki et al., 2016); C 1s at 290.84 eV in CH4 gas (as given by Wang and Chong, 2025); Si 2p3/2 at 107.1 eV in SiH4 gas (our estimate from the 107.3 eV that Ozaki et al., 2016 give for Si 2p, which we take for the doublet's centre). ", "known_errors": "Our lab check was on OH, water and small molecules on oxides, half of them on TiO₂. r²SCAN missed 14 measured shifts between two lines of one element in one sample by 0.30 eV on average, or 11% of their mean size (HSE06 by 0.31 eV and PBEsol by 0.29 eV), and by 1.1 at most, and had the right sign in 14 of the 14 of 0.2 eV or more. It missed 4 distances between lines of unlike elements by 0.34 eV on average, or 0.16% (HSE06 by 0.26 eV and PBEsol by 0.53 eV), and by 0.5 at most. That met our own marks. It had no case like this one, with such a species on this sort of substrate, so these values' errors may be larger. A transition metal's own line in a compound is less sure: r²SCAN missed 6 measured shifts of Ti, Cr, Fe and Co between gases by 0.45 eV on average, or 18% (HSE06 by 0.30 eV). The scale of Ru is set in a metallic crystal, and carries over to other materials less well. On such scales r²SCAN's binding energies of gases were off from measurements by -0.1 to +0.1 eV for Sn, -1.2 to -0.3 eV for Ti, -1.1 to -0.3 eV for Cr, +0.3 to +0.4 eV for Fe and +0.2 to +0.9 eV for Co (at most 0.3%), and no other element was tested. A distance between such a line and another element's has that error too, and shifts between like compounds should be surer. On the molecules by which we chose the PAW files, r²SCAN's shifts differed on average from those of all-electron PySCF, whose whole core relaxes, by 0.34 eV for Ru (5%; 3 molecules; 0.07 eV in the final-state part alone), 0.03 eV for O (2%; 8 molecules; 0.05 eV in the final-state part alone), 0.05 eV for C (1%; 10 molecules; 0.03 eV in the final-state part alone) and 0.18 eV for Si (7%; 6 molecules; 0.11 eV in the final-state part alone). In tests on a few insulators and semiconductors, a line moved by 0.03 eV on average and 0.16 at most with the holes twice as far apart, at the same coverage (21 holes, in PBEsol); by 0.03 eV on average and 0.10 at most with a thicker slab (9 holes, in PBEsol); by 0.01 eV on average and 0.08 at most with a finer k-mesh (15 holes, in PBEsol); by 0.03 eV on average and 0.13 at most with a cutoff of 600 eV and exact projectors (9 holes, in r²SCAN). Between our thin slabs of one compound, the distance of the substrate's own lines from each other varies by up to about 0.4 eV (0.7 in SrTiO₃). No shift of a surface species from a free molecule was checked against measurements, and such a one also has the error of the face's vacuum level. The lines are for this coverage, and include the field of the species in the other cells. In three PBEsol tests outside metals, a quarter of the coverage moved a line by 0.14 to 0.37 eV, or 14 to 27% of the species' change to the vacuum level. A line also depends on its structure: bonds 0.02 Å shorter moved one molecule's Hf 4f by 0.22 eV.", "substrate": {"about": "Its own lines are of a hole on one atom near the clean slab's middle, which is only 4 Å under its outermost atoms, moved by their initial-state shifts to the mean of that element's atoms there.", "binding_energy_eV": {"Si 2p3/2": {"r²SCAN": 108.64, "HSE06": 108.69, "PBEsol": 108.4}, "O 1s": {"r²SCAN": 537.97, "HSE06": 537.95, "PBEsol": 537.94}}, "electronic_permittivity_in_the_slab's_middle_in_r²SCAN": 2.2, "change_of_the_vacuum_level_from_the_clean_face's_in_r²SCAN_eV": -0.53}, "lines": [{"line": "Ru 3d5/2", "atom": "Ru1", "which_is": "Ru in RuCpEt(CO)2 (which has no bond to the surface), bonded to 8 C", "atoms_like_it_with_itself": 1, "bond_lengths_ang": {"C": "1.85 to 2.29"}, "height_over_the_clean_face's_outermost_heavy_atom_ang": 2.6, "binding_energy_eV": {"r²SCAN": 287.55, "HSE06": 287.46, "PBEsol": 287.34}, "shifts": [{"from": "free RuCpEt(CO)2's Ru bonded to 8 C", "eV": {"r²SCAN": 0.27, "HSE06": 0.27, "PBEsol": 0.26}, "initial-state_part_in_r²SCAN_eV": 0.92, "final-state_part_in_r²SCAN_eV": -0.65}], "in_r²SCAN": {"bader_charge_without_and_with_the_hole_e": [0.72, 0.38], "species'_gain_of_bader_electrons_with_the_hole": 0.06, "correction_for_the_hole's_images_already_included_eV": 2.35}}, {"line": "O 1s", "atom": "O2", "which_is": "O in RuCpEt(CO)2 (which has no bond to the surface), bonded to C", "atoms_like_it_with_itself": 2, "bond_lengths_ang": {"C": [1.15]}, "height_over_the_clean_face's_outermost_heavy_atom_ang": 2.7, "binding_energy_eV": {"r²SCAN": 539.07, "HSE06": 539.12, "PBEsol": 539.06}, "shifts": [{"from": "the substrate's own line", "eV": {"r²SCAN": 1.1, "HSE06": 1.17, "PBEsol": 1.12}, "initial-state_part_in_r²SCAN_eV": 1.75, "final-state_part_in_r²SCAN_eV": -0.65}, {"from": "free RuCpEt(CO)2's O bonded to C", "eV": {"r²SCAN": 0.28, "HSE06": 0.26, "PBEsol": 0.25}, "initial-state_part_in_r²SCAN_eV": 0.88, "final-state_part_in_r²SCAN_eV": -0.6}], "in_r²SCAN": {"bader_charge_without_and_with_the_hole_e": [-1.16, -0.68], "species'_gain_of_bader_electrons_with_the_hole": 0.05, "range_of_the_like_atoms'_initial-state_shifts_from_this_one_eV": [0.0, 0.14], "correction_for_the_hole's_images_already_included_eV": 2.35}}, {"line": "C 1s", "atom": "C3", "which_is": "C in RuCpEt(CO)2 (which has no bond to the surface), bonded to H, 2 C and Ru", "atoms_like_it_with_itself": 5, "bond_lengths_ang": {"H": [1.08], "C": [1.42, 1.43], "Ru": [2.27]}, "height_over_the_clean_face's_outermost_heavy_atom_ang": 3.0, "binding_energy_eV": {"r²SCAN": 290.73, "HSE06": 290.77, "PBEsol": 290.83}, "shifts": [{"from": "free RuCpEt(CO)2's C bonded to H, 2 C and Ru (the one at 290.69 eV in r²SCAN, 1.42, 1.43 and 2.29 Å from its heavy neighbours)", "eV": {"r²SCAN": 0.05, "HSE06": 0.02, "PBEsol": 0.04}, "initial-state_part_in_r²SCAN_eV": 0.62, "final-state_part_in_r²SCAN_eV": -0.57}], "in_r²SCAN": {"bader_charge_without_and_with_the_hole_e": [-0.16, -1.22], "species'_gain_of_bader_electrons_with_the_hole": 0.05, "range_of_the_like_atoms'_initial-state_shifts_from_this_one_eV": [-0.03, 0.12], "correction_for_the_hole's_images_already_included_eV": 2.35}}, {"line": "C 1s", "atom": "C4", "which_is": "C in RuCpEt(CO)2 (which has no bond to the surface), bonded to O and Ru", "atoms_like_it_with_itself": 2, "bond_lengths_ang": {"O": [1.15], "Ru": [1.85]}, "height_over_the_clean_face's_outermost_heavy_atom_ang": 2.7, "binding_energy_eV": {"r²SCAN": 292.95, "HSE06": 293.36, "PBEsol": 292.92}, "shifts": [{"from": "free RuCpEt(CO)2's C bonded to O and Ru", "eV": {"r²SCAN": 0.26, "HSE06": 0.24, "PBEsol": 0.24}, "initial-state_part_in_r²SCAN_eV": 0.87, "final-state_part_in_r²SCAN_eV": -0.61}], "in_r²SCAN": {"bader_charge_without_and_with_the_hole_e": [0.96, 0.36], "species'_gain_of_bader_electrons_with_the_hole": 0.06, "range_of_the_like_atoms'_initial-state_shifts_from_this_one_eV": [0.0, 0.14], "correction_for_the_hole's_images_already_included_eV": 2.35}}, {"line": "C 1s", "atom": "C5", "which_is": "C in RuCpEt(CO)2 (which has no bond to the surface), bonded to 2 H, C and Ru", "atoms_like_it_with_itself": 1, "bond_lengths_ang": {"H": [1.09, 1.09], "C": [1.52], "Ru": [2.17]}, "height_over_the_clean_face's_outermost_heavy_atom_ang": 4.6, "binding_energy_eV": {"r²SCAN": 289.67, "HSE06": 289.66, "PBEsol": 289.81}, "shifts": [{"from": "free RuCpEt(CO)2's C bonded to 2 H, C and Ru", "eV": {"r²SCAN": 0.24, "HSE06": 0.24, "PBEsol": 0.21}, "initial-state_part_in_r²SCAN_eV": 0.79, "final-state_part_in_r²SCAN_eV": -0.55}], "in_r²SCAN": {"bader_charge_without_and_with_the_hole_e": [-0.13, -1.09], "species'_gain_of_bader_electrons_with_the_hole": 0.05, "correction_for_the_hole's_images_already_included_eV": 2.44}}, {"line": "C 1s", "atom": "C6", "which_is": "C in RuCpEt(CO)2 (which has no bond to the surface), bonded to 3 H and C", "atoms_like_it_with_itself": 1, "bond_lengths_ang": {"H": [1.09, 1.09, 1.1], "C": [1.52]}, "height_over_the_clean_face's_outermost_heavy_atom_ang": 5.6, "binding_energy_eV": {"r²SCAN": 290.35, "HSE06": 290.31, "PBEsol": 290.35}, "shifts": [{"from": "free RuCpEt(CO)2's C bonded to 3 H and C", "eV": {"r²SCAN": 0.22, "HSE06": 0.2, "PBEsol": 0.19}, "initial-state_part_in_r²SCAN_eV": 0.69, "final-state_part_in_r²SCAN_eV": -0.47}], "in_r²SCAN": {"bader_charge_without_and_with_the_hole_e": [-0.03, -1.12], "species'_gain_of_bader_electrons_with_the_hole": 0.04, "correction_for_the_hole's_images_already_included_eV": 2.53}}], "agreement_of_the_functionals": {"shifts_whose_sign_they_agree_on": 6, "shifts_whose_sign_they_disagree_on": 0, "other_shifts_within_0.1_eV_of_zero_in_one_or_more": 1, "their_mean_span": "0.03 eV, or 9% of the shifts' mean size"}, "clean_face's_top_atoms'_binding_energies_in_r²SCAN_eV": ["O bonded to H and Si, 0.3 Å deep: 538.52", "O bonded to 2 Si, 1.3 Å deep: 538.13", "O bonded to 2 Si, 1.9 Å deep: 538.04", "O bonded to 2 Si, 2.9 Å deep: 537.98"], "structure": {"about": "In Å, with z along the outward normal. The atoms with lines are numbered, and the rest of the species and the slab's nearest atoms follow.", "cell_ang": [[12.857, 0.0, 0.0], [-2.052, 12.692, 0.0], [0.0, 0.0, 25.0]], "atoms": ["Ru1 0.00 0.00 0.00", "O2 2.71 1.29 0.16", "C3 0.41 -2.20 0.42", "C4 1.66 0.81 0.12", "C5 -0.39 0.75 2.00", "C6 0.48 0.11 3.06", "C 0.61 -1.97 -0.98", "C -0.63 -1.57 -1.54", "C -1.60 -1.56 -0.49", "C -0.96 -1.96 0.71", "H 1.16 -2.53 1.12", "H 1.54 -2.09 -1.52", "H -0.82 -1.34 -2.58", "H -2.65 -1.31 -0.61", "H -1.42 -2.03 1.68", "H 0.21 0.49 4.05", "H 1.54 0.31 2.91", "H 0.35 -0.98 3.10", "H -0.25 1.83 2.01", "H -1.45 0.56 2.17", "C -0.80 1.55 -0.59", "O -1.32 2.53 -0.95", "H -1.99 3.92 -2.20", "H 1.03 0.85 -2.17", "O -4.25 -1.81 -2.52", "O -0.27 0.10 -4.70", "O -2.75 -0.09 -3.88", "H 4.11 1.33 -2.10", "O 0.95 -3.27 -3.89", "O -1.62 -3.39 -4.34", "H -4.20 -2.78 -2.52", "O -2.34 4.43 -2.94", "O 1.45 1.26 -2.95", "O 2.07 -0.91 -4.39", "Si -1.74 0.74 -4.85", "H 1.36 3.63 -2.46", "Si -0.32 -4.27 -3.97", "Si 1.27 0.49 -4.37", "Si 1.97 -2.46 -4.85", "O -1.63 2.28 -4.37", "O 4.99 1.54 -2.42", "Si -4.02 -1.09 -3.96", "O -0.66 -4.99 -2.55", "O 1.19 4.57 -2.50"]}, "run_times": ["the ground state of a slab in VASP, in PBEsol and then r²SCAN and then HSE06, with its answer to a field (134 atoms): 1,867 s on 16 vCPUs (Intel Xeon).", "a core hole of a slab in VASP, in PBEsol and then r²SCAN and then HSE06, 6 runs (134 atoms): 773 to 1,191 s each on 16 vCPUs (AMD EPYC, Intel Xeon)."]}